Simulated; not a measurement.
{"formula": "Rb4PrHo3Se8", "space_group": "R-3m", "property": "band gap", "method": {"name": "HSE06, without phonons or spin–orbit coupling", "program": "our DFT code", "known_error": "In our tests on six semiconductors with 4f electrons in the core, HSE06's gap was narrower than the measured one, mostly an edge of absorption, by 0.35 eV on average and by up to 0.6."}, "notes": ["Whether the gap is direct is left open, since the calculated cell is nearly 4 copies of a smaller one, whose bands it folds together.", "Real 4f levels can lie within the gap, and absorb light below it.", "The remaining notes are on the crystal's structure and ground state.", "Pr and Ho are calculated as trivalent, with their 4f electrons held in the core, so those moments and levels are left out. Their PAW files are pslibrary's, regenerated with an added f projector that was set by agreement with VASP."], "structure": {"cell": {"a": 8.441, "c": 23.702}, "sites": [["Rb", "3a", 0, 0, 0], ["Rb", "9e", 0.5, 0, 0], ["Pr", "3b", 0, 0, 0.5], ["Ho", "9d", 0.5, 0, 0.5], ["Se", "6c", 0, 0, 0.2317], ["Se", "18h", 0.1615, 0.8385, 0.1002]], "relaxed_in": "r²SCAN+rVV10", "starting_structure": "a calculated one from the Alexandria database"}, "values": {"band_gap_eV": 2.67, "gap_type": null, "least_direct_gap_eV": null}, "ground_state": {"method": "r²SCAN+rVV10", "program": "our DFT code", "energy_above_hull_meV_per_atom": 6, "band_gap_eV": 2.2, "magnetic_order_without_4f_moments": "none"}, "run_times": {"this_property": ["Our DFT code, HSE06 single point with band energies (16 atoms, 25 k-points, bands at 2 k-points): 2.5 min on 16 vCPUs (Intel Xeon)."]}}